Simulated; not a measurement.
{"formula": "Hf3GeO8", "space_group": "I-42m", "property": "point defect", "of": {"defect": "Ge on Hf's site", "site": ["Hf", "4d", 0, 0.5, 0.25]}, "method": {"name": "HSE06 supercell at one k-point, with the atoms held where r²SCAN left them after a search in PBEsol, and corrected for its size", "program": "VASP 6.6.1, with our DFT code for the band gap and the permittivities, and pydefect 0.10.1 for the correction", "known_error": "This sort of defect wasn't checked systematically, but donors' levels deeper than 0.1 eV were 0.3 eV from measured ones on average, and anion vacancies' 0.5 eV."}, "notes": ["An electron that might trap itself beside it wasn't sought. This Ge has no valence electron left to give once the defect's charge is 0, so at +2 the further holes are on the host's atoms, some of which may have formed a new bond. Only the nearest neighbours are listed, so longer bonds may be left out.", "The remaining notes are on the crystal's structure and ground state.", "The gap in r²SCAN is typically 20 to 30% too narrow, by our tests."], "caution": "Some of these results are doubtful; see the notes after them.", "values": {"host_band_gap_eV": 6.38, "stable_charges": null, "transition_levels": [{"charges": "+2/0", "above_valence_band_eV": null, "below_conduction_band_eV": null}, {"charges": "0/-2", "above_valence_band_eV": 4.49, "below_conduction_band_eV": 1.89}]}, "structure": {"cell": {"a": 4.984, "c": 10.442}, "sites": [["Hf", "2a", 0, 0, 0], ["Hf", "4d", 0, 0.5, 0.25], ["Ge", "2b", 0, 0, 0.5], ["O", "8i", 0.1966, 0.1966, 0.1599], ["O", "8i", 0.2148, 0.2148, 0.4113]], "relaxed_in": "r²SCAN", "starting_structure": "a calculated one from the Materials Project"}, "ground_state": {"method": "r²SCAN", "program": "our DFT code", "energy_above_hull_meV_per_atom": 12, "magnetic_order": "none"}, "notes_on_the_results": {"notes": ["Charges from +2 to −2 were calculated, in a supercell of 60 atoms whose images lie 9.5 Å apart. There, at one mean-value k-point, away from Γ, VASP relaxed 17 defect structures with PBEsol, and then, with r²SCAN, the best at each charge that the defect held. A relaxation stops, often at its first step in the second functional, once it is predicted to gain under 4 meV more in the first or 8 meV in the second, and that gain is counted. One that runs out of steps may have up to 50 meV left. The size correction (after Kumagai and Oba) uses a static permittivity of 15 to 26 by axis. Of two sites it is on the one that is lowest at a charge of 0, by 2.06 eV in PBEsol. Its other charges were started only there, and on another site its levels may differ.", "VASP then ran HSE06 on five of the defect's structures and on the perfect cell, with the atoms held. Those are the states that were stable in r²SCAN or might become so, and the hybrid hasn't tested any other charge. The valence-band top is the perfect cell's highest level, moved by r²SCAN's step from its k-point to the true top, and the gap of 6.4 eV is HSE06's by our DFT code. These values leave out spin–orbit coupling, which narrows the ground state's gap by 0.04 eV.", "The study in r²SCAN has these doubts. A hole traps itself beside it by 0.46 eV, and in the perfect crystal by 0.49 eV, so the defect hardly binds it, and the energy and levels at a charge of +1 aren't counted. Whether a charge more positive than 0 is stable isn't known, since that turns on an energy that this method can't give. The hybrid ran only on its structures, so a level beside a charge of +1 isn't settled here either.", "As the Fermi level rises through the gap, the defect's charge seems to go from +2 to 0, then −2. (+2/0) isn't settled, and came out 0.56 eV above the valence-band top and 5.83 eV below the conduction-band bottom. It takes more than one electron at once (negative U), and there the charge +1 lies 0.44 eV higher. (0/−2) lies 4.49 eV above the valence-band top and 1.89 eV below the conduction-band bottom. It takes more than one electron at once (negative U), and there the charge −1 lies 0.62 eV higher.", "Counting from the valence-band top, the study from r²SCAN's energies, in the same gap, has (+2/+1) unsettled at 0.40 eV; (+1/0) at 0.46 eV; (0/−2) at 4.48 eV. That study's energy at a charge of +1 isn't plain r²SCAN's, whose self-interaction tends to spread a carrier. The trapped hole's energy is taken from its orbital, as calculated in the same structure without that carrier. Not all of that study's levels are settled.", "At a charge of 0, it has 4 O at 1.80 Å, where Hf had 8 O at 2.03 to 2.45 Å (of which 4 O are now 2.71 Å away). At a charge of −2, it has 8 O at 2.18 to 2.57 Å, where Hf had 8 O at 2.03 to 2.45 Å. At a charge of +2, it has 5 O at 1.78 to 2.05 Å, where Hf had 8 O at 2.03 to 2.45 Å (of which 3 O are now 2.78 to 2.91 Å away), and lies 0.5 Å off the site, and one O atom has moved 1.4 Å off its site.", "At a charge of +2, HSE06 leaves a force of 1.1 eV/Å, net of any in the perfect cell, on an atom, so that state might gain up to some tenths of an eV by relaxing. With self-interaction taken out, the study in r²SCAN traps a hole 0.46 eV from the valence-band top, at a charge of +1. Methods can differ by half an eV or more on such a carrier, even on one structure.", "HSE06 often makes so wide a gap too narrow, by a few tenths of an eV or, in the widest, by over 2 eV, so levels may lie further from one edge or both than is given, and one just inside the true gap may be missed."]}, "run_times": {"this_property": ["Our DFT code, HSE06 single point with band energies (12 atoms, 75 k-points, bands at 6 k-points): 70 s on 16 vCPUs (AMD EPYC).", "Our DFT code, r²SCAN single point with band energies (12 atoms, 147 k-points, bands at 4 k-points): 12 s on 4 vCPUs (Intel Xeon Platinum 8259CL).", "Our DFT code, r²SCAN DFPT Γ-point phonons, permittivity and Born charges with their ground state (12 atoms, 75 k-points, further k-points of its own for the field's response): 65 s on 4 vCPUs (Intel Xeon 6975P-C).", "pydefect, finite-size charge corrections, 25 runs: 2 to 4 s each on 4 vCPUs, summing to 76 s.", "Its runs, timed or not, include those on the perfect crystal, and the semilocal search for the defect's structures."]}}